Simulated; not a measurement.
{"formula": "Cs2NaTlI4", "space_group": "P2/m", "property": "band gap", "method": {"name": "HSE06, without phonons or spin–orbit coupling, but for the values that name the coupling", "program": "dft", "known_error": "In our tests on ten halides of Tl or Pb, HSE06 without spin–orbit coupling missed the measured gap by 0.3 eV on average, either way."}, "notes": ["The change that spin–orbit coupling makes to the gap is from HSE06 made self-consistent with it.", "In our tests on five halides of Tl or Pb, HSE06's gap with the coupling was 0.4 to 1.0 eV narrower than the measured one.", "Coordinates of k are in the reciprocal axes of the conventional cell."], "values": {"band_gap_eV": 4.02, "gap_type": "indirect", "valence_top_at": "zone-boundary point k = (0, 0.5, 0.5)", "conduction_bottom_at": "zone-boundary point k = (0, 0, 0.5)", "least_direct_gap_eV": 4.18, "least_direct_gap_at": "zone-boundary point k = (0, 0, 0.5)", "band_gap_with_spin_orbit_eV": 3.69, "least_direct_gap_with_spin_orbit_eV": 3.83}, "structure": {"cell": {"a": 8.759, "b": 5.005, "c": 8.908, "beta": 108.64}, "sites": [["Cs", "1a", 0, 0, 0], ["Cs", "1e", 0.5, 0.5, 0], ["Na", "1f", 0, 0.5, 0.5], ["Tl", "1g", 0.5, 0, 0.5], ["I", "2m", 0.2251, 0, 0.709], ["I", "2n", 0.248, 0.5, 0.2856]], "relaxed_in": "r²SCAN+rVV10", "starting_structure": "a calculated one from the Alexandria database"}, "ground_state": {"method": "r²SCAN+rVV10", "program": "dft", "energy_above_hull_meV_per_atom": 54, "band_gap_eV": 3.58, "band_gap_with_spin_orbit_eV": 3.26, "magnetic_order": "none"}, "run_times": {"this_property": ["HSE06 single point with band energies, 2 runs (8 atoms): 17 s (12 k-points, bands at 3 k-points) and 29 s (18 k-points, bands at 6 k-points) on 16 vCPUs (Intel Xeon).", "HSE06+SOC single point with band energies (8 atoms, 12 k-points, bands at 3 k-points): 33 s on 16 vCPUs (AMD EPYC).", "Together these used 21 vCPU-minutes."]}}